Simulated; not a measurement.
{"formula": "CsAsF4", "space_group": "P2_1", "property": "band gap", "method": {"name": "HSE06, without phonons or spin–orbit coupling, but for the values that name the coupling", "program": "dft"}, "notes": ["HSE06's band edges were sought on its k-mesh, at points where the ground state's bands lie at or near their edges, and where its own levels pointed to a narrower gap. So a place that symmetry doesn't fix is usually taken from those bands, and is only rough.", "Coordinates of k are in the reciprocal axes of the conventional cell."], "values": {"band_gap_eV": 6.22, "gap_type": "indirect, but nearly direct", "valence_top_at": "near k = (0.5, 0.31, 0)", "conduction_bottom_at": "near k = (0, 0.4, 0.5)", "least_direct_gap_eV": 6.24, "least_direct_gap_at": "near k = (0, 0.4, 0.5)", "band_gap_with_spin_orbit_eV": 6.21}, "structure": {"cell": {"a": 6.611, "b": 4.809, "c": 8.495, "beta": 111.87}, "sites": [["Cs", "2a", 0.0985, 0, 0.282], ["As", "2a", 0.4565, 1.0081, 0.8086], ["F", "2a", 0.1544, -0.0049, 0.6623], ["F", "2a", 0.233, 0.4756, 0.0892], ["F", "2a", 0.4529, 0.6437, 0.7804], ["F", "2a", 0.4963, 0.586, 0.3769]], "relaxed_in": "r²SCAN", "starting_structure": "a measured one from the Crystallography Open Database"}, "ground_state": {"method": "r²SCAN", "program": "dft", "energy_above_hull_meV_per_atom": 0, "band_gap_eV": 5.23, "magnetic_order": "none"}, "notes_on_the_results": {"notes": ["The gap with spin–orbit coupling is HSE06's, less the 0.01 eV that the coupling takes from the gap in r²SCAN on this structure."], "on_the_method": {"known_error": "In our tests on 19 halides to which it gave over 6 eV, HSE06 was 2 eV narrower than the measured gap on average."}}, "run_times": {"this_property": ["HSE06 single point with band energies (12 atoms, 24 k-points, bands at 6 k-points): 18 s on 16 vCPUs (AMD EPYC).", "r²SCAN+SOC single point with band energies (12 atoms, 36 k-points, with a search for the band edges over many further k-points): 45 s on 16 vCPUs (AMD EPYC).", "Together these used 17 vCPU-minutes.", "Of these, the runs added for a study of the band edges with spin–orbit coupling (methods run: r²SCAN+SOC) used 12 vCPU-minutes.", "A calculation may also rest on runs that weren't added for it."]}}